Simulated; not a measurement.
{"formula": "SrEuNbVO6", "space_group": "P1", "property": "relaxed structure and formation energy", "method": {"name": "r²SCAN+U (U = 1 eV on V)", "program": "dft", "known_error": "On oxides and halides with a U in our tests, it missed measured formation enthalpies by 0.03 eV per atom and volumes by 1% on average. Its competing phases and elements may have used any of our builds. Put on one zero, their energies agreed within 0.13 meV per atom in nine of ten, but about one magnetic run in fifty ended in another state."}, "notes": ["A learned potential took the relaxation's first steps, and DFT finished it. No distortion of lower symmetry was looked for, except any that an order of spins or orbitals brings, so the crystal may be unstable against one.", "The hull is built from a list of measured and predicted phases of these elements, in the same method. Most of those were relaxed by a learned potential and then loosely by DFT, which in a few left the potential's cell as it was.", "The energies of the metals with a U, and of O₂, F₂ and Cl₂, each have a shift that is fitted to measured formation enthalpies.", "A label such as O1 counts that element's sites, in the structure's order.", "r²SCAN can make the volume of a compound of divalent Eu 5% too small.", "r²SCAN+U can choose the wrong magnetic order, or give one to a crystal that really has none.", "With a U, an order of the d orbitals can distort a crystal far more than it really does."], "caution": "Some of these results are doubtful; see the notes after them.", "structure": {"cell": {"a": 5.545, "b": 5.548, "c": 5.609, "alpha": 60.41, "beta": 60.51, "gamma": 89.84}, "sites": [["Sr", "1a", 0, 0, 0], ["Eu", "1a", 0.4927, 0.4903, 0.0033], ["Nb", "1a", 0.2484, 0.7475, 0.502], ["V", "1a", 0.7483, 0.2478, 0.5019], ["O", "1a", 0.0263, 0.4828, 0.9933], ["O", "1a", 0.0427, 0.4614, 0.4942], ["O", "1a", 0.4599, 0.0406, 0.4981], ["O", "1a", 0.4744, 0.0183, 0.0107], ["O", "1a", 0.5528, 0.5523, 0.4705], ["O", "1a", 0.9352, 0.9347, 0.5465]], "relaxed_in": "r²SCAN+U (U = 1 eV on V)", "before_relaxation": {"source": "a calculated one from the Materials Project", "space_group": "F-43m", "cell": {"a": 8.027}, "sites": [["Sr", "4a", 0, 0, 0], ["Eu", "4b", 0.5, 0.5, 0.5], ["Nb", "4c", 0.25, 0.25, 0.25], ["V", "4d", 0.75, 0.75, 0.75], ["O", "24g", 0.0003, 0.25, 0.25]]}}, "values": {"formation_energy_eV_per_atom": -3.175, "energy_above_hull_meV_per_atom": 4, "band_gap_eV": 0.0, "states_at_fermi_level_per_eV_per_atom": 0.42, "unenhanced_sommerfeld_coefficient_mJ_per_K2_per_mol_of_atoms": 0.99, "density_g_per_cm3": 6.43, "volume_Å3_per_atom": 12.38, "magnetic_order": "antiferromagnetic", "kind_of_order_is_decided_in_this_method": true, "net_moment_μB_per_formula_unit": 0.0, "dimensions_of_bonding": 3, "is_polar": true, "nearest_neighbours_Å": {"Nb–O": 1.98, "V–O": 1.99, "Eu–O": 2.5, "Sr–O": 2.53}, "neighbours": {"Sr": "12 O at 2.53 to 3.12 Å [distorted SrO₁₂ cuboctahedron]", "Eu": "12 O at 2.50 to 3.14 Å [distorted EuO₁₂ cuboctahedron]", "Nb": "6 O (2 at 1.98 and 4 at 1.99 Å) [NbO₆ octahedron]", "V": "6 O (4 at 1.99, 1 at 2.05 and 1 at 2.06 Å) [VO₆ octahedron]", "O1 and O4": "1 Nb at 1.98 to 1.99 Å, 1 V at 2.05 to 2.06 Å (Nb–O–V 170°), 2 Eu (1 at 2.60 to 2.61 and 1 at 2.93 to 2.95 Å) and 2 Sr at 2.66 to 2.89 Å", "O2 and O3": "1 Nb at 1.99 Å, 1 V at 1.99 Å (Nb–O–V 162°), 2 Eu (1 at 2.57 to 2.58 and 1 at 3.06 Å) and 2 Sr (1 at 2.61 and 1 at 3.02 to 3.03 Å)", "O5": "1 Nb at 1.98 Å, 1 V at 1.99 Å (Nb–O–V 161°), 2 Sr at 2.53 and 3.12 Å and 2 Eu at 2.68 and 2.97 Å", "O6": "1 V at 1.99 Å, 1 Nb at 1.99 Å (V–O–Nb 159°), 1 Eu at 2.50 Å and 2 Sr at 2.73 and 2.92 Å"}, "shortest_distances_of_other_pairs_Å": {"Eu–V": 3.4, "Eu–Nb": 3.4, "Sr–V": 3.42, "Sr–Nb": 3.42, "Sr–Eu": 3.87, "Nb–V": 3.91}, "lowest_mixture_of_other_formulas": [{"formula": "Eu2NbVO6", "space_group": "P2_1/c", "share_of_atoms": 0.5, "formation_energy_eV_per_atom": -3.183, "structure_is_by_analogy": true}, {"formula": "Sr2NbVO6", "space_group": "P2_1/c", "share_of_atoms": 0.5, "formation_energy_eV_per_atom": -3.176, "structure_is_from": "Alexandria"}], "energy_above_that_mixture_meV_per_atom": 4}, "notes_on_the_results": {"notes": ["The states at the Fermi level are averaged over about 0.1 eV. Its bands overlap so little that this average may be what gives it most of them, so they and the Sommerfeld coefficient are only rough.", "The crystal's relaxation began in space group F-43m with 10 atoms in the primitive cell, and didn't keep that symmetry.", "Through its 12 O, Sr shares faces with 6 Eu, 4 Nb and 4 V, and corners with 12 Sr. Through its 12 O, Eu shares faces with 6 Sr, 4 Nb and 4 V, and corners with 12 Eu. Through its 6 O, Nb shares faces with 4 Sr and 4 Eu, and corners with 6 V. Through its 6 O, V shares faces with 4 Sr and 4 Eu, and corners with 6 Nb.", "The formation energy is relative to fcc Sr (ferromagnetic in r²SCAN, unlike the real metal; the moments lower that metal by about 8 meV per Sr atom), distorted bcc Eu (antiferromagnetic in r²SCAN), bcc Nb, V's fitted energy and O₂'s fitted energy.", "Another structure of this formula, one from the Materials Project in space group F-43m, lies 14 meV per atom above the crystal.", "Occupations of the d shells' natural orbitals, out of 1 for each spin, with U = 1 eV on V: V, majority 0.95 × 2, 0.31, 0.25, 0.21 and minority 0.22, 0.19, 0.10, 0.08 × 2.", "The electrons with a U may settle in several states, and this is the lowest that a search found in this cell. The orbitals with a U have less symmetry than the starting structure, and the atoms were free to follow.", "Any gap is under 0.05 eV, as the valence and conduction bands touch or nearly do. They are at most 0.04 eV apart. r²SCAN puts europium's filled 4f states too high, which often closes a gap. In that functional the crystal's electrons nearly fill whole bands, so the real one may well be a semiconductor."]}, "run_times": {"relaxation_and_ground_state": ["r²SCAN+U single point, 18 runs (spin-polarised): from 12 s (10 atoms, 4×4×4 k-mesh) to 38 s (10 atoms, 144 k-points, light settings) on 4 vCPUs (Intel Xeon), summing to 7.6 min.", "r²SCAN+U single point, 39 runs (spin-polarised): from 14 s (20 atoms, 72 k-points, light settings) to 5.0 min (20 atoms, 420 k-points) on 16 vCPUs, summing to 46 min.", "r²SCAN+U search for the lowest filling of the orbitals, 4 runs (spin-polarised, light settings): from 57 s to 4.2 min (both of those: 10 atoms, 3×3×3 k-mesh) on 4 vCPUs (Intel Xeon), summing to 8.8 min.", "r²SCAN+U relaxation, 13 runs (spin-polarised): from 28 s (10 atoms, 7×7×7 k-mesh, 6 steps) to 5.0 min (20 atoms, 420 k-points, 6 steps) on 16 vCPUs, summing to 34 min.", "r²SCAN+U single point (10 atoms, 4×4×4 k-mesh, spin-polarised): 40 s on 4 vCPUs (Intel Xeon).", "r²SCAN+U single point with band energies (20 atoms, 420 k-points, bands at 390 k-points, spin-polarised): 4.0 min on 16 vCPUs (Intel Xeon).", "Together these used 23 vCPU-hours."]}}